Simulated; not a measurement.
{"formula": "Ag3InGa3", "space_group": "P6_3/mmc", "property": "plasma frequency and Fermi velocity", "method": {"name": "r²SCAN", "program": "The DFT code and BoltzTraP2 26.3.1", "known_error": "In our tests on 28 metals, its plasma frequencies missed the measured ones by 13% in the median and were mostly too high, most of all in the magnets Fe and FeSn, at 1.7 and 2.6 times the measured."}, "notes": ["BoltzTraP2 interpolated the bands from 2856 irreducible k-points. The sums over the Fermi surface are at 300 K, without spin–orbit coupling. The plasma frequency is Drude's, unscreened. All electrons are taken to have one mean free path λ, which isn't calculated. Correlations that make electrons heavier are left out."], "structure": {"cell": {"a": 8.111, "c": 4.82}, "sites": [["Ag", "6h", 0.548, 0.096, 0.25], ["In", "2c", "1/3", "2/3", 0.25], ["Ga", "6h", 0.887, 0.774, 0.25]], "relaxed_in": "r²SCAN", "starting_structure": "a calculated one from the Alexandria database"}, "values": {"plasma_frequency_eV": 6.55, "rms_fermi_velocity_1e5_m_per_s": 8.92, "resistivity_times_mean_free_path_1e-16_ohm_m2": 11.0, "lowest_plasma_frequency_eV": 5.98, "highest_plasma_frequency_eV": 7.56, "resistivity_times_mean_free_path_along_best_axis_1e-16_ohm_m2": 8.3, "resistivity_times_mean_free_path_along_worst_axis_1e-16_ohm_m2": 13.2}, "ground_state": {"method": "r²SCAN", "program": "dft", "energy_above_hull_meV_per_atom": 114, "magnetic_order": "none"}, "notes_on_the_results": {"notes": ["The plasma frequency is 5.98 eV in the ab plane and 7.56 along c, with a root mean square of 6.55. On their own k-mesh, these sums have 0.41 states per eV and atom at the Fermi level.", "The resistivity times λ is 13.2 × 10⁻¹⁶ Ω m² in the ab plane and 8.30 along c, with a harmonic mean of 11.0."]}, "run_times": {"this_property": ["r²SCAN single point with band energies, 14 runs (14 atoms, 200 k-points): from 12 s (bands at 42 k-points) to 1.7 min (bands at 952 k-points) on 16 vCPUs (Intel Xeon), summing to 10 min.", "BoltzTraP2, band interpolation and Boltzmann transport, 6 runs (14 atoms, 7 bands): from 11 s (42 irreducible k-points) to 1.7 min (2,856 irreducible k-points) on 4 vCPUs (AMD EPYC), summing to 3.2 min.", "Together these used 3.0 vCPU-hours."]}}